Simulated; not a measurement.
{"formula": "Cd3O2S", "space_group": "Cc", "property": "point defect", "of": {"defect": "interstitial H"}, "method": {"name": "HSE06 supercell at one k-point, with the atoms held where r²SCAN left them after a search in PBEsol, and corrected for its size", "program": "VASP 6.6.1, with our DFT code for the band gap and the permittivities, and pydefect 0.10.1 for the correction", "known_error": "Hydrogen's levels were 0.09 eV from measured ones on average in eight semiconductors."}, "notes": ["Charges from +1 to −1 were calculated, in a supercell of 48 atoms whose images lie 9.9 Å apart. There, at one mean-value k-point, away from Γ, VASP relaxed 13 defect structures with PBEsol, and then, with r²SCAN, the best at each charge that the defect held. A relaxation stops, often at its first step in the second functional, once it is predicted to gain under 4 meV more in the first or 8 meV in the second, and that gain is counted. One that runs out of steps may have up to 50 meV left. The size correction (after Kumagai and Oba) uses a static permittivity of 10.9 to 11.1 by axis, from our DFT code's perturbation theory with r²SCAN. That functional gives this crystal a direct gap of only 0.42 eV, so the permittivity is a rough one, from a coarse k-mesh that avoids the points of high symmetry.", "Only its likeliest places were calculated, so a lower one may have been missed. Only the nearest neighbours are listed, so longer bonds may be left out.", "A shallow level's depth isn't the hybrid's own, since the model takes its mass and permittivity from the study in r²SCAN.", "The remaining notes are on the crystal's structure and ground state.", "The gap of an oxide of Zn, Cd, In or tetravalent Sn in r²SCAN is often half the real one."], "caution": "Some of these results are doubtful; see the notes after them.", "structure": {"cell": {"a": 6.493, "b": 11.371, "c": 6.449, "beta": 108.76}, "sites": [["Cd", "4a", 0, 0.0804, 0], ["Cd", "4a", 0.0561, 0.2263, 0.5059], ["Cd", "4a", 0.0568, 0.3956, 0.0427], ["O", "4a", 0.4116, 0.2587, 0.6427], ["O", "4a", 0.4101, 0.4185, 0.1387], ["S", "4a", 0.4112, 0.0903, 0.1324]], "relaxed_in": "r²SCAN", "starting_structure": "a calculated one from the Alexandria database"}, "values": {"host_band_gap_eV": 1.14, "stable_charges": [1, 0], "transition_levels": [{"charges": "+1/0", "above_valence_band_eV": 1.13, "below_conduction_band_eV": 0.01, "kind": "shallow donor"}]}, "ground_state": {"method": "r²SCAN", "program": "our DFT code", "energy_above_hull_meV_per_atom": 88, "magnetic_order": "none"}, "notes_on_the_results": {"notes": ["VASP then ran HSE06 on two of the defect's structures and on the perfect cell, with the atoms held. Those are the states that were stable in r²SCAN or might become so, and the hybrid hasn't tested any other charge. The valence-band top is the perfect cell's highest level, moved by r²SCAN's step from its k-point to the true top, and the gap of 1.1 eV is HSE06's by our DFT code.", "As the Fermi level rises through the gap, the defect's charge goes from +1 to 0. (+1/0) is shallow: no deeper state of its electron was found, and a hydrogen-like model with a calculated band mass of 0.11 free-electron masses binds it by roughly 0.013 eV. No negative state was found to be stable in the gap.", "Counting from the valence-band top, the study from r²SCAN's energies, in the same gap, has (+1/0) shallow, about 0.013 eV from the conduction-band bottom by a hydrogen-like model.", "At a charge of +1, it has 1 O at 0.97 Å, and one Cd atom has moved 1.0 Å away from it.", "In HSE06 some of the charge is in a band at a charge of 0, so that state is left out.", "These further numbers aren't settled. A state at a charge of 0 isn't counted, since some of the charge is in a band. If it is counted, then by HSE06's own states, at +1 and 0, (+1/0) lies 0.75 eV inside the conduction band. The energy of so spread an electron depends on the cell. At its one k-point, the perfect crystal's lowest empty level lies 1.06 eV above the conduction-band bottom, and the electron gains up to 0.15 eV by exchange with itself."]}, "run_times": {"this_property": ["Our DFT code, r²SCAN single point (12 atoms, 36 k-points): 7 s on 4 vCPUs (AMD EPYC 9R45).", "Our DFT code, HSE06 single point (12 atoms, 80 k-points): 84 s on 16 vCPUs (Intel Xeon).", "Our DFT code, r²SCAN single point with band energies (12 atoms, 100 k-points, bands at 4 k-points): 21 s on 4 vCPUs (Intel Xeon 6975P-C).", "Our DFT code, r²SCAN DFPT permittivity and Born charges with their ground state (12 atoms, 36 k-points): 15 min on 4 vCPUs (Intel Xeon Platinum 8488C).", "Our DFT code, r²SCAN DFPT Γ-point phonons with their ground state (12 atoms, 36 k-points): 75 min on 4 vCPUs (Intel Xeon 6975P-C).", "pydefect, finite-size charge corrections, 14 runs: 2 to 3 s each on 4 vCPUs (Intel Xeon), summing to 32 s.", "Its runs, timed or not, include those on the perfect crystal, and the semilocal search for the defect's structures."]}}